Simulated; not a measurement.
{"formula": "Cu5ZnAl2", "space_group": "P4/mmm", "property": "plasma frequency and Fermi velocity", "method": {"name": "r²SCAN", "program": "The DFT code and BoltzTraP2 26.3.1", "known_error": "In our tests on 28 metals, its plasma frequencies missed the measured ones by 13% in the median and were mostly too high, most of all in the magnets Fe and FeSn, at 1.7 and 2.6 times the measured."}, "notes": ["BoltzTraP2 interpolated the bands from 468 irreducible k-points. The sums over the Fermi surface are at 300 K, without spin–orbit coupling. The plasma frequency is Drude's, unscreened. All electrons are taken to have one mean free path λ, which isn't calculated. Correlations that make electrons heavier are left out."], "structure": {"cell": {"a": 4.133, "c": 5.787}, "sites": [["Cu", "1a", 0, 0, 0], ["Cu", "4i", 0, 0.5, 0.2473], ["Zn", "1d", 0.5, 0.5, 0.5], ["Al", "1b", 0, 0, 0.5], ["Al", "1c", 0.5, 0.5, 0]], "relaxed_in": "r²SCAN", "starting_structure": "a calculated one from the Open Quantum Materials Database"}, "values": {"plasma_frequency_eV": 8.49, "rms_fermi_velocity_1e5_m_per_s": 12.4, "resistivity_times_mean_free_path_1e-16_ohm_m2": 8.58, "lowest_plasma_frequency_eV": 8.1, "highest_plasma_frequency_eV": 8.67, "resistivity_times_mean_free_path_along_best_axis_1e-16_ohm_m2": 8.2, "resistivity_times_mean_free_path_along_worst_axis_1e-16_ohm_m2": 9.47}, "ground_state": {"method": "r²SCAN", "program": "dft", "energy_above_hull_meV_per_atom": 26, "magnetic_order": "none"}, "notes_on_the_results": {"notes": ["The plasma frequency is 8.67 eV in the ab plane and 8.10 along c, with a root mean square of 8.49. On their own k-mesh, these sums have 0.22 states per eV and atom at the Fermi level.", "The resistivity times λ is 8.20 × 10⁻¹⁶ Ω m² in the ab plane and 9.47 along c, with a harmonic mean of 8.58."]}, "run_times": {"this_property": ["r²SCAN single point with band energies, 2 runs (8 atoms, 490 k-points): 11 s (bands at 84 k-points) and 16 s (bands at 189 k-points) on 4 vCPUs (AMD EPYC).", "r²SCAN single point with band energies, 3 runs (8 atoms, 490 k-points): from 9 s (bands at 468 k-points) to 12 s (bands at 320 k-points) on 16 vCPUs (AMD EPYC), summing to 31 s.", "BoltzTraP2, band interpolation and Boltzmann transport, 3 runs (8 atoms): from 10 s (4 bands, 84 irreducible k-points) to 12 s (6 bands, 189 irreducible k-points) on 4 vCPUs (AMD EPYC), summing to 33 s.", "Together these used 12 vCPU-minutes."]}}